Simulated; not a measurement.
{"formula": "AgPtPuO6", "space_group": "P-31c", "property": "electric field gradients and quadrupole couplings", "method": {"name": "r²SCAN", "program": "dft", "known_error": "In our tests on 74 crystals, none a known magnet or with a U, 83 quadrupole couplings lay typically 10% from the measured ones, but small ones can be far off, and in four salts with nearly degenerate d orbitals Fe's Mössbauer splittings were mostly 1.6 to 3 times too large."}, "notes": ["The gradients are for atoms at rest. Vzz is the tensor's principal value of largest size. A coupling is the size of eQVzz/h, for the isotope's tabulated quadrupole moment Q (Stone, IAEA, INDC(NDS)-0833, 2021).", "Spin–orbit coupling is left out, which can move the gradients at and beside Pt and Pu. In our tests it moved some heavy elements' by next to nothing, and Bi's in Bi₂Se₃ by over half.", "The gradients are those of the magnetic state, whose order, uneven filling of the orbitals or slight distortion can give a site a gradient or an asymmetry that the structure's symmetry forbids. Where it makes a site's atoms differ, the largest is given. An NQR line leaves out the hyperfine field of that order, which would split it.", "The remaining notes are on the crystal's structure and ground state.", "A partly filled 5f shell has several states in r²SCAN, and a calculation can end in one that is up to 0.1 eV per atom above the lowest, with another gap and another ranking of the magnetic orders.", "r²SCAN puts the filled 5f levels of plutonium too high and the empty ones too low, so the real gap may be much wider than r²SCAN's, as it was by 1.5 to 2 eV in our tests of three dioxides.", "The ground state's band edges weren't searched for again with spin–orbit coupling, so its gap with that may be too wide. The ground state's two gaps alone don't show whether spin–orbit coupling has inverted the bands.", "r²SCAN can choose the wrong magnetic order, or give one to a crystal that really has none."], "caution": "Some of these results are doubtful; see the notes after them.", "values": {"sites": {"Ag": {"Vzz_1e21_V_per_m2": -3.16, "asymmetry": 0.02}, "Pt": {"Vzz_1e21_V_per_m2": null}, "Pu": {"Vzz_1e21_V_per_m2": null}, "O": {"Vzz_1e21_V_per_m2": 9.58, "asymmetry": 0.93, "Vzz_axis": "towards a neighbouring Pt", "isotope": "17O", "quadrupole_coupling_size_MHz": 5.93, "highest_NQR_line_MHz": 1.58}}}, "structure": {"cell": {"a": 5.261, "c": 10.129}, "sites": [["Ag", "2b", 0, 0, 0], ["Pt", "2c", "1/3", "2/3", 0.25], ["Pu", "2d", "2/3", "1/3", 0.25], ["O", "12i", 0.0036, 0.3554, 0.1415]], "relaxed_in": "r²SCAN", "starting_structure": "a calculated one from the Alexandria database"}, "ground_state": {"method": "r²SCAN", "program": "dft", "energy_above_hull_meV_per_atom": 120, "magnetic_order": "antiferromagnetic"}, "notes_on_the_results": {"notes": ["In 10²¹ V/m², Vzz comes out as −6.52 (asymmetry 0.02) at Pt. That isn't given as a value, since it's what is left of large parts that cancel, on which our codes have disagreed.", "In 10²¹ V/m², Vzz comes out as +21.8 (asymmetry 0.02) at Pu. That isn't given as a value, since the f shell may be partly filled, and this calculation can't be relied on for which of its orbitals are filled.", "By Löwdin's projections, O's p orbital along the axis of Vzz holds 1.44 electrons, and the two across it 1.63 each on average. These counts move charge from anions to cations, so they compare only between sites with like neighbours, and to about 0.03 electron. In our tests an imbalance of under 0.2 electron followed the gradient poorly.", "Where the asymmetry is near 1, Vzz's sign and axis say little.", "The remaining notes are on the crystal's structure and ground state.", "The ground state's moments on plutonium are the spins alone, without the orbital moments that spin–orbit coupling brings. The real moments on plutonium, and their order, may be quite different, or they may vanish."]}, "run_times": {"this_property": ["r²SCAN single point with electric field gradients (36 atoms, 96 k-points, spin-polarised): 70 s on 16 vCPUs (Intel Xeon).", "r²SCAN single point (36 atoms, 96 k-points, spin-polarised): 1.9 min on 16 vCPUs (Intel Xeon).", "Together these used 48 vCPU-minutes."]}}